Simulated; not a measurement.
{"formula": "BaMn6O12", "space_group": "C2/m", "property": "orbital make-up of the electronic states", "method": {"name": "r²SCAN+U (U = 1.7 eV on Mn), with Löwdin's projections of the states", "program": "our DFT code", "known_error": "In our tests on eleven compounds of Cr to Ni, VASP's U, which acts on other orbitals than our DFT code's, gave the d states 1 to 9 points more of the valence edge, in one made the lowest empty state another band's, and moved the d states' centre up by up to 0.4 eV and the anion's p down by up to 0.6 in the five where those were compared, while another choice of orbitals often changes a share by 10 to 60% of itself."}, "notes": ["Our DFT code projects the states on free atoms' orbitals, made orthogonal by Löwdin's method, and our own script averages over energy, so counts and shares are approximate.", "A shell's centre is the mean energy of the middle 80% of its filled states, over all its element's atoms, and its marks are the means around their 10% and 90% points. Its count includes its share of the bonds, so a formally empty shell has one too.", "What a shell has below the lowest energy that is counted, as in the 2s bands of N, O and F, is left out, so its count can be short.", "Energies are from the valence-band top, and states are counted down to −12 eV, or −17 for Ba 5p. A shell may have gaps between its marks, so its centre is a mean and needn't be a level. Weight in a distant band can pull a mark far out, and the centre too.", "The U lowers the filled states of the shell that it acts on and raises the empty ones, so these figures depend on its size.", "The shares of the highest filled and the lowest empty state are means over any states that are degenerate with them. Those within 0.3 eV can differ, since a flatter band nearby can outweigh that state.", "The rest of the states lies in shells that aren't named, such as most elements' outer s, or in no orbital, as between the atoms. Most metals' empty p shells aren't projected on, so their neighbours' counts and shares take in part of that weight.", "The empty d shell of Ba is projected on for the shares, and not for the counts.", "The d shell of Ba is wide enough to take in part of the neighbours' states, so its weight in the filled states can be too high.", "These states are calculated without spin–orbit coupling, which would split Ba 5p.", "The remaining notes are on the crystal's structure and ground state.", "In our tests on oxides, the gap in r²SCAN with a U missed measured ones by 0.5 eV on average, and was about as often too wide as too narrow.", "r²SCAN+U can choose the wrong magnetic order, or give one to a crystal that really has none."], "caution": "The crystal's structure or ground state is in some doubt; see the notes after the results.", "structure": {"cell": {"a": 13.861, "b": 8.612, "c": 9.688, "beta": 132.92}, "sites": [["Ba", "4g", 0, 0.2198, 0], ["Mn", "4i", 0.157, 0, 0.8126], ["Mn", "4i", 0.3529, 0, 0.5163], ["Mn", "8j", 0.1447, 0.1649, 0.4717], ["Mn", "8j", 0.1676, 0.336, 0.8193], ["O", "4i", 0.1425, 0, 0.5921], ["O", "4i", 0.1399, 0, 0.3346], ["O", "4i", 0.206, 0, 0.0759], ["O", "4i", 0.4468, 0, 0.2715], ["O", "8j", 0.0416, 0.1756, 0.7287], ["O", "8j", 0.1529, 0.326, 0.6124], ["O", "8j", 0.1654, 0.3369, 0.3623], ["O", "8j", 0.2096, 0.3359, 0.0563]], "relaxed_in": "r²SCAN+U (U = 1.7 eV on Mn)", "starting_structure": "a calculated one from the Materials Project"}, "values": {"filled_shells": {"Ba 5p": {"electrons_per_atom": 5.9, "centre_eV": -12.2, "lower_mark_eV": -12.5, "upper_mark_eV": -11.6}, "Mn 3d": {"electrons_per_atom": 4.8, "centre_eV": -4.67, "lower_mark_eV": -6.9, "upper_mark_eV": -2.0}, "O 2p": {"electrons_per_atom": 5.0, "centre_eV": -4.05, "lower_mark_eV": -6.6, "upper_mark_eV": -1.9}}, "shares_within_0.3_eV_of_the_valence_band_top_percent": {"Mn 3d": 50, "O 2p": 44, "Ba 5d": 1, "the rest": 5}, "shares_within_0.3_eV_of_the_conduction_band_bottom_percent": {"Mn 3d": 63, "O 2p": 29, "Ba 5d": 1, "the rest": 7}, "shares_of_the_highest_filled_state_percent": {"Mn 3d": 48, "O 2p": 46, "the rest": 5}, "shares_of_the_lowest_empty_state_percent": {"Mn 3d": 66, "O 2p": 24, "Ba 5d": 2, "the rest": 8}}, "ground_state": {"method": "r²SCAN+U", "program": "our DFT code", "energy_above_hull_meV_per_atom": 0, "magnetic_order": "antiferromagnetic"}, "notes_on_the_results": {"notes": ["The highest energy at which Ba 5p holds most of the states is −12.09 eV, and the next band begins 4.30 eV above that.", "The remaining notes are on the crystal's structure and ground state.", "In its magnetic order, a distortion shifts atoms by up to 0.02 Å, which is averaged out in the structure that is given.", "The electrons with a U may settle in several states, and this is the lowest that a search found in this cell."]}, "run_times": {"this_property": ["Our DFT code, r²SCAN+U single point with density of states, 2 runs (76 atoms, 48 k-points, 256-point k-mesh for the density of states, spin-polarised): 20 to 28 min each on 16 vCPUs (AMD EPYC).", "Of these, the runs added for the analysis of the shells (methods run: r²SCAN+U) used 5.4 vCPU-hours.", "Of these, the runs added for the analysis of the band edges (methods run: r²SCAN+U) used 7.5 vCPU-hours.", "A calculation may also rest on runs that weren't added for it."]}}